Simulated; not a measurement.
{"formula": "C12H16B2Mg", "space_group": "P2_1/c", "property": "orbital make-up of the electronic states", "method": {"name": "r²SCAN+rVV10, with Löwdin's projections of the states", "program": "our DFT code", "known_error": "In our tests on 61 crystals, our DFT code and VASP agreed within 0.05 eV on a centre and 1 point on a share nine times in ten, but another choice of orbitals often changes a share by 10 to 60% of itself, and typically moves a centre by 0.1 eV, or by 0.3 for an early metal's d and 0.7 for a metal's p."}, "notes": ["Our DFT code projects the states on free atoms' orbitals, made orthogonal by Löwdin's method, and our own script averages over energy, so counts and shares are approximate.", "A shell's centre is the mean energy of the middle 80% of its filled states, over all its element's atoms, and its marks are the means around their 10% and 90% points. Its count includes its share of the bonds, so a formally empty shell has one too.", "Energies are from the valence-band top, and states are counted down to −12 eV, or −17 for B 2p and C 2p. A shell may have gaps between its marks, so its centre is a mean and needn't be a level. Weight in a distant band can pull a mark far out, and the centre too.", "The shares of the highest filled and the lowest empty state are means over any states that are degenerate with them. Those within 0.3 eV can differ, since a flatter band nearby can outweigh that state.", "The rest of the states lies in shells that aren't named, such as most elements' outer s, or in no orbital, as between the atoms. Most metals' empty p shells aren't projected on, so their neighbours' counts and shares take in part of that weight.", "The remaining notes are on the crystal's structure and ground state.", "In a crystal of molecules, the gap in r²SCAN+rVV10 was typically 35 to 45% narrower than by G₀W₀ in our tests."], "values": {"filled_shells": {"B 2p": {"electrons_per_atom": 2.2, "centre_eV": -3.9, "lower_mark_eV": null, "upper_mark_eV": -0.4}, "C 2p": {"electrons_per_atom": 3.3, "centre_eV": -4.37, "lower_mark_eV": -9.8, "upper_mark_eV": -1.1}, "H 1s": {"electrons_per_atom": 0.7, "centre_eV": -5.29, "lower_mark_eV": -10.3, "upper_mark_eV": -2.3}}, "shares_within_0.3_eV_of_the_valence_band_top_percent": {"C 2p": 78, "B 2p": 18, "H 1s": 2, "the rest": 2}, "shares_within_0.3_eV_of_the_conduction_band_bottom_percent": {"C 2p": 88, "H 1s": 2, "the rest": 10}, "shares_of_the_highest_filled_state_percent": {"C 2p": 77, "B 2p": 18, "H 1s": 3, "the rest": 2}, "shares_of_the_lowest_empty_state_percent": {"C 2p": 87, "H 1s": 2, "B 2p": 1, "the rest": 10}}, "structure": {"cell": {"a": 6.411, "b": 8.165, "c": 11.44, "beta": 101.41}, "sites": [["Mg", "2a", 0, 0, 0], ["B", "4e", 0.2098, 0.2437, 0.9802], ["C", "4e", 0.0249, 0.7138, 0.0272], ["C", "4e", 0.0709, 0.0532, 0.8043], ["C", "4e", 0.1393, 0.6056, 0.7], ["C", "4e", 0.1847, 0.7207, 0.6168], ["C", "4e", 0.2416, 0.112, 0.8906], ["C", "4e", 0.3954, 0.1851, 0.5795], ["H", "4e", 0.0973, 0.5388, 0.2402], ["H", "4e", 0.078, 0.6293, 0.9655], ["H", "4e", 0.2672, 0.5554, 0.7664], ["H", "4e", 0.35, 0.7556, 0.6222], ["H", "4e", 0.3964, 0.0584, 0.8882], ["H", "4e", 0.372, 0.2158, 0.6693], ["H", "4e", 0.4001, 0.051, 0.5766], ["H", "4e", 0.5531, 0.2299, 0.5722]], "relaxed_in": "r²SCAN+rVV10", "starting_structure": "a measured one from the Crystallography Open Database"}, "ground_state": {"method": "r²SCAN+rVV10", "program": "our DFT code", "energy_above_hull_meV_per_atom": 109, "magnetic_order": "none"}, "notes_on_the_results": {"notes": ["Part of B 2p lies far down, among the s bands, which pull its lower mark down to −11.8 eV, so that isn't given as a value.", "The remaining notes are on the crystal's structure and ground state.", "Its volume ends 8% smaller than in the measured structure from which it began. The calculation leaves out thermal and zero-point expansion."]}, "run_times": {"this_property": ["Our DFT code, r²SCAN+rVV10 single point with density of states (62 atoms, 36 k-points, 315-point k-mesh for the density of states): 70 s on 16 vCPUs (AMD EPYC)."]}}